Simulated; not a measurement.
{"material": "amorphous Hf₆₄Al₂₅Y₁₁ oxide", "family": "amorphous high-κ oxides", "design": {"base": "Hf", "second": "Y", "second_percent": 11, "third": "Al", "third_percent": 25, "fourth": null, "fourth_percent": 0, "nitrogen": 0}, "nominal_atomic_percent": {"Al": 8.87, "Hf": 22.7, "O": 64.54, "Y": 3.9}, "method": "One cell of this glass, which learned potentials quenched from the melt and DFT then relaxed. One cell's values scatter about the glass's. Springs kept the hot anions from pairing. So fast a quench leaves more disorder than a real glass has, and the composition may really crystallise or unmix. VASP then calculated the cells in r²SCAN+rVV10 at one k-point, without spin. A cell counts as relaxed if no force is over 0.15 eV/Å. A learned potential proposes how the ions follow a strain or a field, and directions in which it slides are pinned. That can leave one cell's modulus a fifth too high. The moduli are Voigt's averages, an upper bound. Neighbours are counted within 1.32 times the cation's usual distance to its three nearest anions, and their means are over the cations. The mean bond length averages each kind of bond's median. The formation energy is from the elements' crystals and molecules, whose runs had their own cutoff and k-meshes, with no correction. The electrons' responses are plain r²SCAN's. The spectrum is of independent electrons on a finer mesh, with the empty bands raised by HSE06's shift. Tauc's line is fitted where α is 30,000 to 200,000 per cm, and no gap is given where it ends well below the cells' lowest transitions. The index is at 633 nm, from ε∞ in a finite field, with that spectrum's dispersion.", "check_against_measurements": {"summary": "Against measurements on dense films and bulk glasses of oxides and oxynitrides, this method's mean error, and its root-mean-square error in a change, were: density 1% low and 5% (45 cases); Young's modulus 18% low and 21% (29 cases); index 1% high and 3% (34 cases); dielectric constant κ 3% low and 37% (76 cases); Tauc gap 13% low and 23% (31 cases, and 1 with no value). Over amorphous materials of all sorts, they were 1% high and 2% for 50 bond lengths, and 1% high and 13% for 53 coordination numbers. No formation energy or thermal conductivity was compared.", "properties": {"density": {"bar": "met", "least_change_taken_as_resolved": "12%"}, "Young's modulus": {"bar": "missed, with an error in a change of 21% (23% among films), against a bar of 11% and 64% for predicting no change", "least_change_taken_as_resolved": "26%"}, "refractive index": {"bar": "missed, with an error in a change of 4.1% among films, against a bar of 3.5% and 19% for predicting no change", "least_change_taken_as_resolved": "7%"}, "dielectric constant κ": {"bar": "missed, with an error in a change of 37% (45% among films), against a bar of 15% and 90% for predicting no change", "least_change_taken_as_resolved": "57%"}, "Tauc gap": {"bar": "missed, with an error in a change of 23%, against a bar of 9% and 39% for predicting no change", "least_change_taken_as_resolved": "26%"}, "mean bond length": {"bar": "missed, with an error in a change of 2.7% among films, against a bar of 2% and 22% for predicting no change", "least_change_taken_as_resolved": "4%"}, "mean coordination number": {"bar": "missed, with an error in a change of 13% (15% among films), against a bar of 10% and 69% for predicting no change", "least_change_taken_as_resolved": "17%"}}}, "atoms_in_the_cell": {"Al": 8, "Hf": 23, "O": 64, "Y": 4}, "density_g_per_cm3": 7.787, "youngs_modulus_gpa": 165.197, "mean_coordination": 5.886, "mean_bond_length_angstrom": 2.064, "formation_energy_ev_per_atom": -3.66, "static_dielectric_constant": 16.48, "refractive_index": 1.995, "tauc_gap_ev": 5.615, "bulk_modulus_gpa": 140.435, "shear_modulus_gpa": 63.345, "electronic_dielectric_constant": 3.875, "hse06_gap_between_levels_at_gamma_ev": 5.558, "failures": [], "structure_from_the_learned_potential": {"cubic_cell_side_angstrom": 10.682, "positions_angstrom": {"Al": [[8.219, 7.011, 9.142], [8.059, 1.271, 5.703], [8.779, 3.364, 0.663], [0.952, 10.404, 10.28], [4.166, 0.494, 2.424], [1.194, 10.18, 2.827], [1.965, 7.945, 0.943], [0.038, 7.364, 7.178]], "Hf": [[10.616, 5.621, 1.347], [0.902, 5.41, 5.049], [9.447, 8.646, 1.386], [5.213, 0.419, 8.766], [6.88, 5.858, 1.617], [5.473, 6.392, 8.781], [6.237, 8.894, 0.326], [3.628, 0.183, 5.882], [10.402, 4.463, 8.377], [1.47, 2.271, 1.407], [2.972, 8.7, 8.388], [9.417, 7.862, 4.476], [8.529, 4.178, 4.961], [8.944, 0.743, 2.923], [3.91, 3.989, 6.268], [0.975, 2.132, 4.719], [7.181, 3.798, 8.003], [2.308, 2.023, 8.328], [5.11, 3.056, 0.159], [6.13, 3.237, 3.119], [6.203, 9.272, 3.487], [2.754, 8.101, 4.523], [2.763, 5.153, 9.955]], "O": [[7.332, 5.453, 9.144], [2.06, 10.23, 4.487], [5.186, 4.76, 1.939], [4.824, 9.079, 9.41], [2.02, 3.73, 5.6], [8.687, 5.234, 0.865], [2.208, 2.875, 3.194], [6.981, 3.439, 1.043], [4.712, 3.749, 4.43], [7.257, 2.817, 6.065], [1.471, 1.412, 10.189], [2.821, 3.968, 8.231], [1.094, 8.636, 7.75], [4.05, 1.736, 9.769], [4.808, 4.713, 9.826], [5.845, 6.898, 0.016], [10.396, 3.684, 4.562], [2.935, 3.623, 0.701], [7.981, 2.449, 3.626], [2.508, 0.472, 1.912], [9.805, 1.186, 5.227], [2.783, 6.394, 0.892], [9.479, 5.954, 5.059], [0.193, 10.075, 1.145], [8.853, 1.566, 1.03], [10.314, 10.481, 9.133], [2.178, 9.107, 10.288], [0.418, 2.67, 7.999], [8.338, 0.439, 7.27], [0.741, 5.04, 10.075], [1.996, 8.522, 2.597], [8.857, 4.387, 7.023], [6.665, 7.74, 2.16], [6.418, 2.263, 9.073], [6.915, 7.708, 8.121], [3.154, 0.044, 8.131], [0.758, 7.54, 5.204], [8.232, 8.124, 10.53], [7.871, 9.929, 1.972], [0.779, 5.69, 7.069], [9.738, 6.662, 8.491], [0.283, 7.47, 0.587], [7.279, 4.959, 3.508], [4.632, 8.217, 3.984], [4.698, 0.29, 4.113], [8.87, 3.305, 9.495], [10.072, 9.522, 3.402], [7.473, 0.042, 4.556], [5.144, 9.888, 1.699], [3.442, 6.718, 8.687], [0.305, 1.213, 2.931], [3.434, 8.841, 6.342], [9.385, 7.04, 2.566], [5.519, 10.548, 6.863], [4.058, 2.109, 6.809], [6.821, 10.489, 9.876], [5.543, 4.903, 7.241], [4.966, 2.002, 1.958], [10.526, 3.515, 1.307], [1.727, 1.122, 6.404], [2.934, 6.045, 4.801], [1.053, 5.528, 2.97], [9.464, 8.581, 6.476], [7.436, 8.142, 4.736]], "Y": [[7.28, 9.216, 6.636], [8.568, 1.034, 9.539], [3.201, 4.854, 2.84], [10.584, 10.479, 6.975]]}}, "structure_relaxed_by_dft": {"cubic_cell_side_angstrom": 10.673, "positions_angstrom": {"Al": [[8.207, 6.99, 9.144], [8.045, 1.271, 5.682], [8.772, 3.371, 0.658], [0.947, 10.397, 10.272], [4.162, 0.489, 2.415], [1.189, 10.175, 2.827], [1.974, 7.941, 0.945], [0.037, 7.354, 7.176]], "Hf": [[10.609, 5.616, 1.348], [0.895, 5.389, 5.051], [9.445, 8.632, 1.384], [5.206, 0.428, 8.772], [6.872, 5.838, 1.597], [5.464, 6.377, 8.761], [6.237, 8.882, 0.319], [3.63, 0.195, 5.878], [10.392, 4.462, 8.371], [1.476, 2.27, 1.4], [2.969, 8.702, 8.383], [9.41, 7.847, 4.472], [8.517, 4.177, 4.958], [8.938, 0.736, 2.916], [3.893, 4.02, 6.258], [0.972, 2.123, 4.714], [7.172, 3.783, 7.994], [2.307, 2.03, 8.305], [5.108, 3.062, 0.164], [6.126, 3.228, 3.122], [6.202, 9.251, 3.475], [2.747, 8.091, 4.533], [2.761, 5.157, 9.943]], "O": [[7.321, 5.435, 9.13], [2.048, 10.234, 4.484], [5.179, 4.738, 1.927], [4.81, 9.083, 9.411], [2.006, 3.713, 5.592], [8.688, 5.24, 0.836], [2.216, 2.858, 3.192], [6.986, 3.46, 1.057], [4.707, 3.756, 4.426], [7.246, 2.814, 6.062], [1.469, 1.41, 10.176], [2.813, 3.979, 8.217], [1.094, 8.628, 7.745], [4.032, 1.758, 9.751], [4.801, 4.714, 9.817], [5.862, 6.883, 0.003], [10.38, 3.675, 4.557], [2.929, 3.627, 0.704], [7.978, 2.439, 3.638], [2.502, 0.471, 1.904], [9.795, 1.172, 5.209], [2.794, 6.395, 0.891], [9.472, 5.944, 5.07], [0.186, 10.077, 1.146], [8.833, 1.575, 1.032], [10.307, 10.463, 9.122], [2.173, 9.104, 10.28], [0.408, 2.659, 7.984], [8.333, 0.449, 7.258], [0.739, 5.037, 10.069], [1.99, 8.517, 2.602], [8.844, 4.391, 7.02], [6.663, 7.728, 2.152], [6.408, 2.258, 9.095], [6.91, 7.701, 8.123], [3.16, 0.055, 8.12], [0.752, 7.533, 5.207], [8.23, 8.112, 10.521], [7.864, 9.914, 1.96], [0.784, 5.682, 7.07], [9.727, 6.649, 8.487], [0.295, 7.466, 0.588], [7.278, 4.949, 3.498], [4.627, 8.2, 3.988], [4.691, 0.291, 4.105], [8.86, 3.307, 9.482], [10.064, 9.51, 3.398], [7.459, 0.036, 4.542], [5.136, 9.873, 1.694], [3.437, 6.721, 8.674], [0.301, 1.216, 2.918], [3.425, 8.842, 6.338], [9.382, 7.021, 2.565], [5.511, 10.547, 6.867], [4.036, 2.125, 6.782], [6.831, 10.468, 9.854], [5.54, 4.892, 7.234], [4.971, 1.993, 1.953], [10.514, 3.513, 1.315], [1.723, 1.117, 6.4], [2.936, 6.027, 4.833], [1.061, 5.52, 2.975], [9.451, 8.566, 6.473], [7.435, 8.137, 4.733]], "Y": [[7.273, 9.208, 6.639], [8.569, 1.033, 9.531], [3.206, 4.842, 2.845], [10.57, 10.469, 6.964]]}}, "run_times": ["melt and quench on the learned potential PET-MAD-S 1.6 (with VASP's single points, to correct its pressure), 6 runs (96 to 104 atoms): 8,055 to 9,783 s each on 4 vCPUs (AMD EPYC).", "r²SCAN+rVV10 relaxation in VASP, 6 runs (96 to 104 atoms): 339 to 1,042 s each on 16 vCPUs (AMD EPYC).", "r²SCAN response to a field in VASP, 4 runs (96 to 104 atoms): 1,541 to 1,902 s each on 16 vCPUs (AMD EPYC).", "r²SCAN+rVV10 force constants in VASP, 4 runs (96 to 104 atoms): 628 to 713 s each on 16 vCPUs (AMD EPYC).", "r²SCAN+rVV10 elastic constants in VASP, 6 runs (96 to 104 atoms): 785 to 1,070 s each on 16 vCPUs (AMD EPYC, Intel Xeon).", "HSE06 levels in VASP, 4 runs (96 to 104 atoms): 148 to 355 s each on 16 vCPUs (AMD EPYC, Intel Xeon).", "r²SCAN optical spectrum in VASP, 4 runs (96 to 104 atoms): 600 to 978 s each on 16 vCPUs (AMD EPYC)."]}